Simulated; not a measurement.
{"film": "amorphous Zr₂Al₂O₇", "guest": "In", "method": "Plane-wave PAW DFT in our DFT code, at Γ, in fixed periodic cells with one added atom of the guest. Many starts were proposed by a learned potential, and r²SCAN found every structure here, with a cutoff of 330 eV, coarse grids and a held total spin. Energies are single points at those structures, with a free spin and the program's search for lower electronic states, in r²SCAN, r²SCAN+rVV10 and PBEsol at 570 eV, and in HSE06 and DD-PBE0 at 510 eV. (The cutoffs are smooth, and the program's warnings quote their upper ends, 10% higher.) Another method may prefer another site, spin or path than r²SCAN's. DD-PBE0 is PBE0 with 1/ε∞ of exact exchange, here 0.26. A full shell with a wide gap was tested for a magnetic state only in r²SCAN. There is no spin–orbit coupling, and no thermal or zero-point term. A cell's highest filled and lowest empty Kohn–Sham levels are given where they lie at the guest, shifted for its images, which can put them outside the gap.", "cells": "The film is modelled by 6 periodic cells, with no surface, which were chosen from 8 for a low energy and a wide gap. First the learned potential PET-MAD-S 1.6 quenched them from the melt at a median rate of about 60 K/ps, with springs to keep hot anions from pairing. r²SCAN, in an earlier build of our DFT code, then aged each by keeping whichever of over 100 local disturbances lowered it, and r²SCAN+rVV10 relaxed it to zero stress. This record uses 2 of them.", "check_against_measurements": "We found no measured energy of solution or charge level to check these against. Ten ions' bonds in silica, two silicate glasses and As₂Se₃ were a mean of 3.7% from those in X-ray absorption, and mostly too long, which missed our mark of 3%. The measured ions have compensating charges nearby, which these lack, and six are in a glass of another composition.", "known_errors": "Cells scatter by a median 0.14 eV, and in 10 trials another seed's first search moved the stablest energy by a mean of 0.15 eV (each about 6% of a typical one), and at worst by 0.65 eV. In cells four times as large, 9 energies at charge +1 moved by a mean of 0.02 eV (about 1%), 16 at +2 by 0.10 eV (2%), and 10 at higher charges by 0.25 eV (5%), and at worst by 0.53 eV. About a tenth of charged sites have a potential that is centred away from the guest, and can be further off. VASP's r²SCAN, at the same structures, differed from 21 energies of solution by a mean of 0.04 eV (1.5%). A search twice as hard found a site over 0.1 eV lower for 16 of 81 charges, and ended that much higher for 3. Real films have rarer and deeper sites, and other defects, than a few small cells do, and their density may differ.", "film_alone": {"atoms_in_a_cell": {"Al": 20, "O": 70, "Zr": 20}, "density_g_per_cm3": 4.74, "r²SCAN_permittivity_at_Γ_as_a_median_of_three_cells": {"static": 15.85, "optical": 3.91}, "gap_at_Γ_eV": {"r²SCAN": 4.27, "r²SCAN+rVV10": 4.26, "PBEsol": 3.74, "HSE06": 5.4, "DD-PBE0": 6.26}}, "definitions": "An energy of solution is that of moving one atom from its own crystal (tetragonal In, relaxed in each semilocal method on a dense mesh), or from the vacuum, to the lowest site found in a cell. Any electrons go to or from the middle of that method's gap. A real contact sets another Fermi level, and each eV higher adds the charge × 1 eV, so a negative energy needn't mean that the metal dissolves. A charge is the whole cell's, and needn't be the guest's oxidation state. Its images are corrected by Kumagai and Oba's scheme. Charges from 0 to +3 were tried. A learned potential relaxed over 100 starts in a cell, in its voids and its bonds, and at each charge r²SCAN relaxed the lowest few and some others. In cell 1 r²SCAN also started from low sites found there for Ru, Ca and W. In cell 2 r²SCAN also started from low sites found there for Sn and Y. The guest replaces no atom, so a slow reaction with the film could end lower. A charge has values only if r²SCAN leaves no loose electron, hole or spin in the film in at least half of the cells, though the film's own bonds may take up or give a pair of electrons. A level under 0 or over the gap lies in a band. Two of the film's atoms count as bonded up to 0.33 Å over their covalent radii's sum, unless both are Si, Ge, B or P and they share two or more N, O or C neighbours. A bond is listed as broken or made only if their distance also changes by over 0.5 Å, and a metal's contacts with metals, Si or Ge aren't listed.", "stablest_charge_at_mid-gap": {"r²SCAN": "+3", "r²SCAN+rVV10": "+3", "PBEsol": "+3", "HSE06": "+3", "DD-PBE0": "+3"}, "its_mean_energy_of_solution_eV": {"from_its_crystal": {"r²SCAN": 0.08, "r²SCAN+rVV10": -0.16, "PBEsol": 0.14}, "from_the_free_atom": {"r²SCAN": -2.32, "r²SCAN+rVV10": -2.81, "PBEsol": -2.58, "HSE06": -2.65, "DD-PBE0": -2.76}}, "references'_moments_μB": {"the_free_atom": 1.0}, "mean_charge_levels_over_the_valence_edge_eV": {"r²SCAN": {"+3/+1": 2.72}, "r²SCAN+rVV10": {"+3/+1": 2.7}, "PBEsol": {"+3/+1": 2.32}, "HSE06": {"+3/+1": 3.57}, "DD-PBE0": {"+3/+1": 4.04}}, "methods_agree_on": {"the_stablest_charge": true, "the_sign_from_its_crystal": false, "the_sign_from_the_free_atom": true}, "by_charge": {"+1": {"mean_from_its_crystal_eV": {"r²SCAN": 1.25, "r²SCAN+rVV10": 0.99, "PBEsol": 1.05}, "mean_from_the_free_atom_eV": {"r²SCAN": -1.14, "r²SCAN+rVV10": -1.66, "PBEsol": -1.68, "HSE06": -0.91, "DD-PBE0": -0.95}, "r²SCAN_lowest_sites": {"cell 1": {"from_its_crystal_eV": 1.32, "charge_correction_in_that_eV": -0.04, "film's_bonds_changed": {"broken": {"Al–O": 6, "Zr–O": 12}, "made": {"Al–O": 15, "Zr–O": 13}}, "neighbours_Å": "O 2.21, O 2.31, O 2.34, O 2.63, Zr 2.93", "guest's_Bader_charge_e": 0.96, "cell's_moment_μB": 0, "highest_filled_level": {"over_the_film's_valence_edge_eV": 1.36, "share_on_the_guest": 0.39}, "atoms_within_3.6_Å_of_the_guest_xyz": "O 1.35 -1.16 -1.30; O -1.82 -1.41 0.17; O -0.81 1.34 -1.74; O -2.03 1.50 0.73; O 0.60 -2.42 1.34; Zr 2.05 1.56 1.40; O 0.48 2.92 0.33; Al 1.57 -2.60 -0.18; Al -2.52 1.58 -1.03; O 0.32 1.80 2.69; O 3.21 0.63 -0.32; Zr -1.51 -2.18 2.05; Al -0.87 2.82 1.67; O 2.60 -0.24 2.28; O 0.20 -3.29 -1.13; Al -0.28 3.16 -1.52; O -0.24 -1.01 3.36; Al 2.94 -0.39 -1.91"}, "cell 2": {"from_its_crystal_eV": 1.19, "charge_correction_in_that_eV": 0.09, "film's_bonds_changed": {"broken": {"Al–O": 1, "Zr–O": 3}, "made": {"Al–O": 2, "Zr–O": 3}}, "neighbours_Å": "O 2.21, O 2.24, O 2.29, Zr 2.88", "guest's_Bader_charge_e": 0.95, "cell's_moment_μB": 0, "highest_filled_level": {"over_the_film's_valence_edge_eV": 1.75, "share_on_the_guest": 0.37}, "atoms_within_3.6_Å_of_the_guest_xyz": "O -0.80 1.36 1.55; O -2.09 -0.78 0.13; O 0.53 2.10 -0.75; O 1.67 -2.08 0.53; O -0.15 0.69 -2.72; Zr 1.36 -1.98 -1.59; Al -0.19 2.90 0.88; O -0.27 -1.08 2.89; O 2.48 -0.31 -2.06; O -2.66 1.42 -1.32; O -0.45 -1.96 -2.62; Al 1.58 1.17 -2.77; Zr -1.90 0.28 2.84; Zr -1.13 2.52 -2.08; Al -3.43 0.46 -0.02; O 3.16 1.41 0.39; O 2.53 -0.26 2.46; Zr -2.22 -2.79 0.35"}}}, "+2": {"mean_from_its_crystal_eV": {"r²SCAN": 1.01, "r²SCAN+rVV10": 0.77, "PBEsol": 1.0}, "mean_from_the_free_atom_eV": {"r²SCAN": -1.38, "r²SCAN+rVV10": -1.88, "PBEsol": -1.72, "HSE06": -1.45, "DD-PBE0": -1.53}, "r²SCAN_lowest_sites": {"cell 1": {"from_its_crystal_eV": 1.08, "charge_correction_in_that_eV": 0.26, "film's_bonds_changed": {"broken": {"Al–O": 11, "Zr–O": 15}, "made": {"Al–O": 14, "Zr–O": 17}}, "neighbours_Å": "O 2.07, O 2.13, O 2.13, O 2.18, O 2.27, O 2.33", "guest's_Bader_charge_e": 1.97, "cell's_moment_μB": 1.0, "atoms_within_3.6_Å_of_the_guest_xyz": "O -1.35 1.38 0.75; O 1.76 0.00 -1.19; O -1.01 -1.22 1.42; O 1.41 0.03 1.66; O -0.63 0.66 -2.08; O -0.02 -2.07 -1.07; O -2.82 -0.85 -0.54; Al 1.47 -1.68 -2.01; Al 1.14 1.00 -2.62; Al -1.85 -2.11 -1.41; Zr -2.74 0.10 1.59; Zr 0.06 -0.56 3.22; Al -0.84 3.04 1.14; Al -1.31 2.34 -2.15; Zr 3.46 -0.45 0.11"}, "cell 2": {"from_its_crystal_eV": 0.94, "charge_correction_in_that_eV": 0.34, "film's_bonds_changed": {"broken": {"Zr–O": 3}, "made": {"Al–O": 2, "Zr–O": 3}}, "neighbours_Å": "O 2.14, O 2.15, O 2.17, O 2.32, O 2.67", "guest's_Bader_charge_e": 1.5, "cell's_moment_μB": 1.0, "guest's_Hirshfeld_moment_μB": 0.33, "highest_filled_level": {"over_the_film's_valence_edge_eV": 2.0, "share_on_the_guest": 0.31}, "lowest_empty_level": {"over_the_film's_valence_edge_eV": 3.05, "share_on_the_guest": 0.3}, "atoms_within_3.6_Å_of_the_guest_xyz": "O -1.93 -0.92 0.10; O -0.82 1.27 1.53; O 0.51 1.98 -0.72; O 1.45 -1.74 0.47; O -0.24 0.53 -2.60; Zr 1.23 -2.11 -1.68; Al -0.23 2.84 0.89; O 2.37 -0.40 -2.03; O -0.32 -1.13 2.92; O -2.66 1.36 -1.28; Al -3.29 0.24 -0.05; Al 1.48 1.08 -2.77; O -0.60 -2.00 -2.62; O 3.11 1.33 0.38; Zr -1.12 2.48 -2.14; Zr -1.97 0.18 2.85; O 2.47 -0.27 2.50; Al 3.05 -1.37 1.30; O 1.55 2.98 1.29"}}}, "+3": {"mean_from_its_crystal_eV": {"r²SCAN": 0.08, "r²SCAN+rVV10": -0.16, "PBEsol": 0.14}, "mean_from_the_free_atom_eV": {"r²SCAN": -2.32, "r²SCAN+rVV10": -2.81, "PBEsol": -2.58, "HSE06": -2.65, "DD-PBE0": -2.76}, "r²SCAN_lowest_sites": {"cell 1": {"from_its_crystal_eV": -0.08, "charge_correction_in_that_eV": 0.52, "film's_bonds_changed": {"broken": {"Al–O": 11, "Zr–O": 16}, "made": {"Al–O": 13, "Zr–O": 17}}, "neighbours_Å": "O 2.08, O 2.13, O 2.15, O 2.17, O 2.23, O 2.35", "guest's_Bader_charge_e": 1.98, "cell's_moment_μB": 0, "atoms_within_3.6_Å_of_the_guest_xyz": "O -1.39 1.37 0.72; O -1.02 -1.22 1.42; O 1.79 -0.01 -1.20; O 1.37 0.06 1.67; O -0.62 0.67 -2.03; O -0.01 -2.08 -1.09; O -2.78 -0.88 -0.52; Al 1.14 1.02 -2.59; Al 1.45 -1.67 -2.04; Al -1.83 -2.13 -1.43; Zr -2.75 0.11 1.61; Zr 0.06 -0.57 3.19; Al -0.88 3.03 1.10; Al -1.36 2.34 -2.19; Zr 3.56 -0.47 -0.01"}, "cell 2": {"from_its_crystal_eV": 0.24, "charge_correction_in_that_eV": 0.81, "film's_bonds_changed": {"broken": {"Zr–O": 3}, "made": {"Al–O": 1, "Zr–O": 4}}, "neighbours_Å": "O 2.07, O 2.08, O 2.10, O 2.13, O 2.33", "guest's_Bader_charge_e": 1.94, "cell's_moment_μB": 0, "atoms_within_3.6_Å_of_the_guest_xyz": "O -1.79 -1.05 0.02; O 0.58 1.90 -0.61; O 1.35 -1.59 0.29; O -0.77 1.19 1.58; O -0.12 0.28 -2.31; Al -0.14 2.77 0.98; O -2.60 1.24 -1.27; O -0.25 -1.23 2.92; Zr 1.32 -2.26 -1.80; Al -3.19 0.08 -0.08; O 2.47 -0.53 -2.04; Al 1.55 0.94 -2.73; Zr -1.05 2.37 -2.07; O 3.12 1.20 0.43; Al 2.96 -1.32 1.17; O -0.53 -2.14 -2.65; Zr -1.90 0.07 2.92; O 2.52 -0.34 2.51"}}}}, "charges_with_no_value": {"0": "In r²SCAN an electron lies in the film, away from the guest, in most or all of the cells."}, "doubts": ["Some of these results are doubtful; see the notes after them."], "notes_on_the_results": {"doubts": ["At charge +2 in cell 1, in r²SCAN, r²SCAN+rVV10, PBEsol, HSE06 and DD-PBE0, an electron lies in the film, away from the guest."]}, "run_times": ["the guest's starting places, by geometry alone, 2 runs: 11 s each on 4 vCPUs (Intel Xeon).", "relaxations with a learned potential, and not DFT, 16 runs (111 atoms): 6 to 27 s each on one shared H100.", "relaxations at each charge, in r²SCAN at the searches' cutoff, in our DFT code, 2 runs (111 atoms): 966 to 1,441 s each on 8 vCPUs (AMD EPYC).", "relaxations at each charge, in r²SCAN at the searches' cutoff, in our DFT code, 10 runs (111 atoms): 124 to 607 s each on 4 vCPUs (AMD EPYC 9755).", "relaxations of the film with the guest taken out, in r²SCAN at the searches' cutoff, in our DFT code, 6 runs (110 atoms): 232 to 491 s each on 4 vCPUs (AMD EPYC 9755).", "single points in r²SCAN, with the search for lower states, in our DFT code, 6 runs (110 atoms): 67 to 317 s each on 8 vCPUs (AMD EPYC 9755).", "single points in r²SCAN, then r²SCAN+rVV10, then PBEsol, with the search for lower states, in our DFT code, 10 runs (110 to 111 atoms): 90 to 312 s each on 8 vCPUs (AMD EPYC, AMD EPYC 9755).", "single points in HSE06, then DD-PBE0, with the search for lower states, in our DFT code, 2 runs (110 atoms): 14 to 20 s each on one H200.", "single points in HSE06, then DD-PBE0, with the search for lower states, in our DFT code, 8 runs (111 atoms): 16 to 35 s each on one H100.", "the free atom in r²SCAN, in our DFT code (1 atoms): 252 s on 8 vCPUs (AMD EPYC).", "the free atom in r²SCAN+rVV10, in our DFT code (1 atoms): 210 s on 8 vCPUs (AMD EPYC).", "the free atom in PBEsol, in our DFT code (1 atoms): 164 s on 8 vCPUs (AMD EPYC).", "the free atom in HSE06, in our DFT code (1 atoms): 143 s on 8 vCPUs (AMD EPYC).", "the free atom in DD-PBE0, in our DFT code (1 atoms): 288 s on 8 vCPUs (Intel Xeon).", "the guest's own crystal, relaxed in r²SCAN, in our DFT code (1 atoms): 46 s on 8 vCPUs (AMD EPYC).", "the guest's own crystal, relaxed in r²SCAN+rVV10, in our DFT code (1 atoms): 32 s on 8 vCPUs (AMD EPYC).", "the guest's own crystal, relaxed in PBEsol, in our DFT code (1 atoms): 26 s on 8 vCPUs (AMD EPYC)."]}